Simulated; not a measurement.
{"formula": "BaAu2SiTe4", "space_group": "I222", "property": "spin–orbit splittings at the band edges", "method": {"name": "r²SCAN with spin–orbit coupling", "program": "dft", "known_error": "In our tests on 11 semiconductors with no atom heavier than tellurium, r²SCAN's split-off energies were typically 5% under the measured ones (in Carrier and Wei, arXiv:cond-mat/0403409), while its gaps are usually too narrow, and its spin splittings have had only one test against measurement (Sakano et al., arXiv:1205.3005)."}, "notes": ["The bands, and so the gap, were made self-consistent with spin–orbit coupling, with no atom moved.", "Coordinates of k are in the reciprocal axes of the conventional cell.", "The remaining notes are on the crystal's structure and ground state.", "The ground state's two gaps alone don't show whether spin–orbit coupling has inverted the bands.", "Without spin–orbit coupling, a narrow gap in r²SCAN+rVV10 of a compound of Sb, Te, Hg or Tl can be too wide as well as too narrow."], "caution": "Some of these results are doubtful; see the notes after them.", "values": {"r²SCAN_gap_without_the_coupling_eV": 0.27, "r²SCAN_gap_with_the_coupling_eV": 0.25, "valence_top_at": "near k = (0.08, 0, 1)", "conduction_bottom_at": "near k = (0.01, 0.01, 1)", "valence_spin_splitting_meV": 28, "valence_spin_splitting_coefficient_α_eV_Å": 0.52, "conduction_spin_splitting_meV": 3, "conduction_spin_splitting_coefficient_α_eV_Å": 0.13}, "structure": {"cell": {"a": 7.174, "b": 8.279, "c": 8.738}, "sites": [["Ba", "2a", 0, 0, 0], ["Au", "4j", 0, 0.5, 0.1676], ["Si", "2c", 0, 0, 0.5], ["Te", "8k", 0.201, 0.1814, 0.6653]], "relaxed_in": "r²SCAN+rVV10", "starting_structure": "a calculated one from the Open Quantum Materials Database"}, "ground_state": {"method": "r²SCAN+rVV10", "program": "dft", "energy_above_hull_meV_per_atom": 39, "magnetic_order": "none"}, "notes_on_the_results": {"notes": ["r²SCAN's gap with the coupling, 0.25 eV, is well under HSE06's with spin–orbit coupling, 0.52, which can make the spin splittings many times too large.", "Without the coupling, neither edge is a threefold level that lies clear of the other bands, so no split-off energy is given.", "Spins at the valence edge: the band's two branches lie 28 meV apart. The edge lies 0.073 Å⁻¹ from the zone-boundary point k = (0, 0, 1), where time reversal makes them meet, and 10 meV higher than the band there. Near that point they part by 2αk, with a linear coefficient α of 0.52 eV Å along [0 1 0], 0.20 along [1 0 0], and next to nothing at right angles to both. The edge's offset is partly in a direction with less splitting, and parts the levels only as 0.028 Å⁻¹ would at the largest α. The spins turn the opposite way to k as k goes round the point, in Dresselhaus's pattern. Their component along any one axis makes up at most 87% of their squared length, with each direction of k weighted by its splitting squared. Rashba's pattern makes up 0% of the spins' squared length, with the same weights.", "Spins at the conduction edge: the band's two branches lie 3.0 meV apart. The edge lies 0.012 Å⁻¹ from the zone-boundary point k = (0, 0, 1), where time reversal makes them meet, and under 1 meV lower than the band there. Near that point they part by 2αk, with a linear coefficient α of 0.13 eV Å across [0 0 1] and next to nothing along it. The spins turn the opposite way to k as k goes round the point, in Dresselhaus's pattern. Their component along any one axis makes up at most 50% of their squared length, with each direction of k weighted by its splitting squared. Rashba's pattern makes up 0% of the spins' squared length, with the same weights."]}, "run_times": {"this_property": ["r²SCAN single point, 2 runs (8 atoms): 11 s (45 k-points) and 18 s (144 k-points) on 4 vCPUs (AMD EPYC).", "r²SCAN single point with band energies (8 atoms, 96 k-points, bands at 107 k-points): 17 s on 16 vCPUs (AMD EPYC).", "r²SCAN single point with band energies (8 atoms, 96 k-points, bands at 4 k-points): 16 s on 4 vCPUs (AMD EPYC).", "r²SCAN+SOC single point with band energies (8 atoms, 4×4×4 k-mesh, with a search for the band edges over many further k-points): 43 s on 16 vCPUs (AMD EPYC).", "Together these used 19 vCPU-minutes."]}}